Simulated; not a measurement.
{"formula": "DyIr3B2", "space_group": "P6/mmm", "property": "plasma frequency and Fermi velocity", "method": {"name": "r²SCAN", "program": "Our DFT code and BoltzTraP2 26.3.1", "known_error": "In our tests on 28 metals, its plasma frequencies missed the measured ones by 13% in the median and were mostly too high, most of all in the magnets Fe and FeSn, at 1.7 and 2.6 times the measured."}, "notes": ["BoltzTraP2 interpolated the bands from 209 irreducible k-points. The sums over the Fermi surface are at 300 K, without spin–orbit coupling. The plasma frequency is Drude's, unscreened. All electrons are taken to have one mean free path λ, which isn't calculated. Correlations that make electrons heavier are left out.", "The remaining notes are on the crystal's structure and ground state.", "Dy is calculated as trivalent, with its 4f electrons held in the core, so their moment and levels are left out. Its PAW file is pslibrary's, regenerated with an added f projector that was set by agreement with VASP.", "The ground state's values with spin–orbit coupling are our DFT code's without it, plus the changes that VASP finds in r²SCAN, since our DFT code can't add it with our PAW files that hold 4f electrons in the core."], "structure": {"cell": {"a": 5.44, "c": 3.119}, "sites": [["Dy", "1a", 0, 0, 0], ["Ir", "3g", 0.5, 0, 0.5], ["B", "2c", "1/3", "2/3", 0]], "relaxed_in": "r²SCAN", "starting_structure": "a calculated one from the Materials Project"}, "values": {"plasma_frequency_eV": 4.28, "rms_fermi_velocity_1e5_m_per_s": 5.82, "resistivity_times_mean_free_path_1e-16_ohm_m2": 16.7, "lowest_plasma_frequency_eV": 3.33, "highest_plasma_frequency_eV": 5.73, "resistivity_times_mean_free_path_along_best_axis_1e-16_ohm_m2": 9.88, "resistivity_times_mean_free_path_along_worst_axis_1e-16_ohm_m2": 25.6}, "ground_state": {"method": "r²SCAN", "program": "our DFT code", "energy_above_hull_meV_per_atom": 5, "magnetic_order_without_4f_moments": "none"}, "notes_on_the_results": {"notes": ["The plasma frequency is 3.33 eV in the ab plane and 5.73 along c, with a root mean square of 4.28. On their own k-mesh, these sums have 0.28 states per eV and atom at the Fermi level.", "The resistivity times λ is 25.6 × 10⁻¹⁶ Ω m² in the ab plane and 9.88 along c, with a harmonic mean of 16.7."]}, "run_times": {"this_property": ["Our DFT code, r²SCAN single point with band energies, 3 runs (6 atoms, 637 k-points): from 12 s (bands at 96 k-points) to 13 s (bands at 320 k-points) on 4 vCPUs (AMD EPYC), summing to 37 s.", "BoltzTraP2, band interpolation and Boltzmann transport, 2 runs (6 atoms, 5 bands): 14 s (96 irreducible k-points) and 14 s (209 irreducible k-points) on 4 vCPUs (AMD EPYC).", "Together these used 4.3 vCPU-minutes."]}}